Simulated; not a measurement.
{"formula": "Lu2SiAt2", "space_group": "R-3m", "property": "relaxed structure and formation energy", "method": {"name": "r²SCAN+rVV10", "program": "our DFT code", "known_error": "On layered crystals in our tests, it missed measured formation enthalpies by 0.08 eV per atom and volumes by 1.9% on average."}, "notes": ["The values with spin–orbit coupling rest on a further run, with no atom moved. All the others leave it out. In our tests on six compounds, our DFT code and VASP differed by 0.01 eV per atom on average in the coupling's effect on the formation energy. The states at the Fermi level that it has with the coupling are averaged over about 0.1 eV.", "The hull is built from a list of measured and predicted phases of these elements, in the same method. Most of those were relaxed by a learned potential and then loosely by DFT, which in a few left the potential's cell as it was.", "Our list of phases has no other structure of this formula, so none was compared.", "Nearly all the compounds of At from which the hull is built are copies of like elements' compounds, so a missing competing phase is likelier than usual.", "Spin–orbit coupling, left out unless a result names it, is strong in At. In our r²SCAN tests it raised four astatides' formation energies by 0.2 eV per At atom, lowered KAtF₄'s by as much, and narrowed the astatides' gaps by up to 0.9 eV.", "Astatine has no stable isotope, so this crystal is radioactive.", "With spin–orbit coupling a gap in r²SCAN+rVV10 is usually too narrow, so it needn't be nearer the real one than the gap without."], "caution": "Some of these results are doubtful; see the notes after them.", "structure": {"cell": {"a": 4.157, "c": 31.943}, "sites": [["Lu", "6c", 0, 0, 0.3794], ["Si", "3a", 0, 0, 0], ["At", "6c", 0, 0, 0.222]], "relaxed_in": "r²SCAN+rVV10", "before_relaxation": {"source": "a guess, made by putting other elements into a structure that a learned potential had relaxed, and scaling its cell", "space_group": "R-3m", "cell": {"a": 4.137, "c": 33.437}, "sites": [["Lu", "6c", 0, 0, 0.378], ["Si", "3a", 0, 0, 0], ["At", "6c", 0, 0, 0.229]]}}, "values": {"formation_energy_eV_per_atom": -1.07, "energy_above_hull_meV_per_atom": 0, "band_gap_eV": 0.19, "gap_is_direct": false, "least_direct_gap_eV": 0.78, "density_g_per_cm3": 8.32, "volume_Å3_per_atom": 31.87, "magnetic_order": "none", "formation_energy_with_spin_orbit_eV_per_atom": -0.985, "band_gap_with_spin_orbit_eV": 0.0, "states_at_fermi_level_with_spin_orbit_per_eV_per_atom": 0.08, "dimensions_of_bonding": 2, "is_polar": false, "nearest_neighbours_Å": {"Lu–Si": 2.81, "Lu–At": 3.18}, "neighbours": {"Lu": "3 Si at 2.81 Å and 3 At at 3.18 Å", "Si": "6 Lu at 2.81 Å [octahedron, angles 85 to 95°]", "At": "3 Lu at 3.18 Å"}, "shortest_distances_of_other_pairs_Å": {"Lu–Lu": 3.8}, "lowest_mixture_of_other_formulas": [{"formula": "LuAt3", "space_group": "R-3", "share_of_atoms": 0.533, "formation_energy_eV_per_atom": -1.244, "structure_is_by_analogy": true}, {"formula": "Lu5Si3", "space_group": "P6_3/mcm", "share_of_atoms": 0.267, "formation_energy_eV_per_atom": -0.783, "structure_is_from": "the Materials Project"}, {"formula": "LuSi", "space_group": "Cmcm", "share_of_atoms": 0.2, "formation_energy_eV_per_atom": -0.876, "structure_is_from": "the Materials Project"}], "energy_above_that_mixture_meV_per_atom": -22}, "notes_on_the_results": {"notes": ["DFT reaches this structure both by itself and after a learned potential has taken the relaxation's first steps. No distortion of lower symmetry was looked for, except any that an order of spins or orbitals brings, so the crystal may be unstable against one.", "With a gap as narrow as this crystal's, r²SCAN+rVV10 can put the wrong valley lowest, as it does in Ge.", "The strongest bonds, judged by their lengths, form layers, and the shortest contact between those is At–At at 4.27 Å.", "The formation energy is relative to hcp Lu (ferromagnetic in r²SCAN+rVV10, unlike the real metal; the moments lower that metal by about 25 meV per Lu atom), diamond Si and solid At₂ (a calculated form, as the solid has never been made).", "No moments survive from a start with parallel spins.", "The band gap is indirect, from Γ to the zone-boundary point k = (0.5, 0, 0.5). The least direct gap lies at the zone-boundary point k = (0.5, 0, 0.5). Here k is in the reciprocal axes of the conventional cell.", "With spin–orbit coupling it has no gap, as the valence and conduction bands overlap by at least 0.20 eV.", "In r²SCAN+rVV10, a gap as narrow as this crystal's is often half the real one, or less."]}, "run_times": {"relaxation_and_ground_state": ["The learned potential PET-MAD, first guess at the structure, which DFT may not use (5 atoms): 12 s on 4 vCPUs (Intel Xeon).", "Our DFT code, r²SCAN+rVV10 single point, 7 runs (5 atoms): from 10 s (100 k-points) to 41 s (100 k-points, spin-polarised) on 4 vCPUs, summing to 2.7 min.", "Our DFT code, r²SCAN+rVV10 relaxation, 3 runs (5 atoms): from 45 s (100 k-points, 7 steps) to 5.3 min (121 k-points, 21 steps) on 4 vCPUs, summing to 7.7 min.", "Our DFT code, r²SCAN+rVV10 relaxation (5 atoms, 338 k-points, 4 steps): 21 s on 16 vCPUs (Intel Xeon).", "Our DFT code, r²SCAN+rVV10 single point with band energies, 2 runs (5 atoms, 169 k-points): 24 s (bands at 8 k-points) and 33 s (bands at 89 k-points) on 4 vCPUs (Intel Xeon).", "Our DFT code, r²SCAN+rVV10+SOC single point with band energies (5 atoms, 100 k-points, bands at 8 k-points): 54 s on 4 vCPUs (AMD EPYC).", "Our DFT code, r²SCAN+rVV10+SOC single point with density of states (5 atoms, 121 k-points, 968-point k-mesh for the density of states): 30 s on 16 vCPUs (AMD EPYC).", "Together these used 63 vCPU-minutes."]}}